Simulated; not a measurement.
{"formula": "MgCO3", "space_group": "R-3c", "property": "the elastic constants, and the bulk, shear and Young's moduli", "method": {"name": "small strains, starting from the crystal as relaxed in AM05", "program": "VASP 6.6.1", "run_in": "AM05", "as_run": ["VASP strained the relaxed crystal, in AM05."], "by_quantity": ["bulk modulus: AM05, Hill's mean"], "in_general": "The cell is strained slightly along each independent direction, its atoms are relaxed, and the elastic constants are read from the stresses, in the ground state's own method and magnetic order. The moduli are Hill's means for a dense polycrystal at 0 K. They say how a perfect crystal gives at first, and nothing of when it yields or breaks. Our DFT code, VASP or ABINIT gives the forces and stresses, and our own scripts fit the constants to them. Outside our DFT code they also relax the atoms, and they correct VASP's stress for its cutoff."}, "notes": ["VASP strained the relaxed crystal, in AM05."], "structure": {"cell": {"a": 4.66, "c": 15.073}, "sites": [["Mg", "6b", 0, 0, 0], ["C", "6a", 0, 0, 0.25], ["O", "18e", 0.2766, 0, 0.25]], "relaxed_in": "AM05", "starting_structure": "a measured one from the Crystallography Open Database"}, "values": {"bulk_modulus_in_GPa": 105, "shear_modulus_in_GPa": 64, "Young's_modulus_in_GPa": 159}, "notes_on_the_results": {"notes": ["Elastic constants in GPa (atoms relaxed under strains of about 1%, x along a and y in the plane of a and b): C₁₁ = 243, C₁₂ = 70.5, C₁₃ = 53.0, C₃₃ = 141, C₄₄ = 51.4, C₁₄ = 17.5.", "A polycrystal, by Hill's mean: bulk modulus 105 GPa, shear modulus 63.8 GPa, Young's modulus 159 GPa, Poisson's ratio 0.25."]}, "run_times": {"this_calculation": ["The learned potential PET-OMat, finite-difference Hessian to precondition DFT's relaxation, 4 runs (10 atoms): 9 to 10 s each on 4 vCPUs (AMD EPYC), summing to 37 s.", "VASP, AM05 relaxation in a fixed cell for the elastic constants, 4 runs (10 atoms, 200 k-points): from 52 s (2 steps) to 67 s (3 steps) on 16 vCPUs, summing to 3.9 min.", "Together these used 64 vCPU-minutes."]}}